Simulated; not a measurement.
{"formula": "CaRuO4", "space_group": "P-1", "property": "orbital make-up of the electronic states", "method": {"name": "r²SCAN, with Löwdin's projections of the states", "program": "our DFT code", "known_error": "In our tests on 61 crystals, our DFT code and VASP agreed within 0.05 eV on a centre and 1 point on a share nine times in ten, but another choice of orbitals often changes a share by 10 to 60% of itself, and typically moves a centre by 0.1 eV, or by 0.3 for an early metal's d and 0.7 for a metal's p."}, "notes": ["Our DFT code projects the states on free atoms' orbitals, made orthogonal by Löwdin's method, and our own script averages over energy, so counts and shares are approximate.", "A shell's centre is the mean energy of the middle 80% of its filled states, over all its element's atoms, and its marks are the means around their 10% and 90% points. Its count includes its share of the bonds, so a formally empty shell has one too.", "What a shell has below the lowest energy that is counted, as in the 2s bands of N, O and F, is left out, so its count can be short.", "Energies are from the valence-band top, and states are counted down to −12 eV. A shell may have gaps between its marks, so its centre is a mean and needn't be a level. Weight in a distant band can pull a mark far out, and the centre too.", "The shares of the highest filled and the lowest empty state are means over any states that are degenerate with them. Those within 0.3 eV can differ, since a flatter band nearby can outweigh that state.", "The rest of the states lies in shells that aren't named, such as most elements' outer s, or in no orbital, as between the atoms. Most metals' empty p shells aren't projected on, so their neighbours' counts and shares take in part of that weight.", "The empty d shell of Ca is projected on for the shares, and not for the counts.", "The d shell of Ca is wide enough to take in part of the neighbours' states, so its weight in the filled states can be too high.", "The remaining notes are on the crystal's structure and ground state.", "r²SCAN can choose the wrong magnetic order, or give one to a crystal that really has none."], "caution": "The crystal's structure or ground state is in some doubt; see the notes after the results.", "structure": {"cell": {"a": 5.057, "b": 5.333, "c": 6.475, "alpha": 111.15, "beta": 107, "gamma": 93.1}, "sites": [["Ca", "2i", 0.1125, 0.352, 0.2359], ["Ru", "2i", 0.3864, 0.1353, 0.7136], ["O", "2i", 0.1267, 0.3006, 0.5902], ["O", "2i", 0.2209, 0.058, 0.9002], ["O", "2i", 0.2961, 0.6467, 0.0876], ["O", "2i", 0.452, 0.7981, 0.5565]], "relaxed_in": "r²SCAN", "starting_structure": "a calculated one from the Alexandria database"}, "values": {"filled_shells": {"Ru 4d": {"electrons_per_atom": 5.4, "centre_eV": -5.5, "lower_mark_eV": -6.9, "upper_mark_eV": -0.8}, "O 2p": {"electrons_per_atom": 4.8, "centre_eV": -3.67, "lower_mark_eV": -6.4, "upper_mark_eV": -1.5}}, "shares_within_0.3_eV_of_the_valence_band_top_percent": {"O 2p": 57, "Ru 4d": 38, "Ca 3d": 2, "the rest": 3}, "shares_within_0.3_eV_of_the_conduction_band_bottom_percent": {"Ru 4d": 52, "O 2p": 41, "Ca 3d": 3, "the rest": 3}, "shares_of_the_highest_filled_state_percent": {"O 2p": 58, "Ru 4d": 37, "Ca 3d": 2, "the rest": 3}, "shares_of_the_lowest_empty_state_percent": {"Ru 4d": 55, "O 2p": 38, "Ca 3d": 5, "the rest": 3}}, "ground_state": {"method": "r²SCAN", "program": "our DFT code", "energy_above_hull_meV_per_atom": 14, "magnetic_order": "antiferromagnetic"}, "notes_on_the_results": {"notes": ["The remaining notes are on the crystal's structure and ground state.", "The crystal's relaxation began in space group I4_1/a with 12 atoms in the primitive cell, and didn't keep that symmetry.", "Another structure of this formula, one from OQMD in space group Pbcn, lies 10 meV per atom below the crystal.", "Without a U, the gap in r²SCAN of a compound with moments on an open d shell can be several times too narrow.", "The ground state leaves out spin–orbit coupling, which is strong on Ru, and can change or remove the moments, and with them the order and any gap."]}, "run_times": {"this_property": ["Our DFT code, r²SCAN single point with density of states, 2 runs (24 atoms, 120 k-points, 756-point k-mesh for the density of states, spin-polarised): 89 to 93 s each on 16 vCPUs (AMD EPYC).", "Of these, the runs added for the analysis of the shells (methods run: r²SCAN) used 25 vCPU-minutes.", "Of these, the runs added for the analysis of the band edges (methods run: r²SCAN) used 24 vCPU-minutes.", "A calculation may also rest on runs that weren't added for it."]}}